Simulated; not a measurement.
{"formula": "Y3AgAl3Sn2", "space_group": "P-62m", "property": "relaxed structure and formation energy", "method": {"name": "r²SCAN", "program": "dft", "known_error": "On alloys and other crystals with few anions or none in our tests, it missed measured formation enthalpies by 0.05 eV per atom and volumes by 1.5% on average. Its competing phases and elements may have used any of our builds. Put on one zero, their energies agreed within 0.13 meV per atom in nine of ten, but about one magnetic run in fifty ended in another state."}, "notes": ["A learned potential took the relaxation's first steps, and DFT finished it. No distortion of lower symmetry was looked for, except any that an order of spins or orbitals brings, so the crystal may be unstable against one.", "The values with spin–orbit coupling rest on a further run, with no atom moved. All the others leave it out.", "The hull is built from a list of measured and predicted phases of these elements, in the same method. Most of those were relaxed by a learned potential and then loosely by DFT, which in a few left the potential's cell as it was.", "In our tests the cohesive energies of 22 transition metals missed by 0.4 eV per atom on average, and a compound carries its elements' errors in proportion.", "The states at the Fermi level are averaged over about 0.1 eV.", "The formation energy is relative to hcp Y (ferromagnetic in r²SCAN, unlike the real metal; the moments lower that metal by about 40 meV per Y atom), fcc Ag, fcc Al and grey Sn.", "Our list of phases has no other structure of this formula, so none was compared.", "r²SCAN puts grey tin, the reference for Sn, about 0.1 eV per atom too far below white tin, the metal (against the real difference in Mehl et al., arXiv:2010.07168). So a metal's formation energy can be about 0.1 eV too high for each Sn atom, as our fit to measured intermetallics also finds, with a wide scatter. That changes its energy above the hull only where elemental Sn is a competing phase."], "structure": {"cell": {"a": 7.303, "c": 4.389}, "sites": [["Y", "3f", 0.4014, 0, 0], ["Ag", "1a", 0, 0, 0], ["Al", "3g", 0.7722, 0, 0.5], ["Sn", "2d", "1/3", "2/3", 0.5]], "relaxed_in": "r²SCAN", "before_relaxation": {"source": "a calculated one from the Alexandria database", "space_group": "P-62m", "cell": {"a": 7.351, "c": 4.388}, "sites": [["Y", "3f", 0.4017, 0, 0], ["Ag", "1a", 0, 0, 0], ["Al", "3g", 0.7714, 0, 0.5], ["Sn", "2d", "1/3", "2/3", 0.5]]}}, "values": {"formation_energy_eV_per_atom": -0.586, "energy_above_hull_meV_per_atom": 36, "cohesive_energy_eV_per_atom": 4.2, "band_gap_eV": 0.0, "states_at_fermi_level_per_eV_per_atom": 0.38, "unenhanced_sommerfeld_coefficient_mJ_per_K2_per_mol_of_atoms": 0.89, "density_g_per_cm3": 5.68, "volume_Å3_per_atom": 22.52, "magnetic_order": "none", "formation_energy_with_spin_orbit_eV_per_atom": -0.588, "band_gap_with_spin_orbit_eV": 0.0, "states_at_fermi_level_with_spin_orbit_per_eV_per_atom": 0.38, "dimensions_of_bonding": 3, "is_polar": false, "nearest_neighbours_Å": {"Ag–Al": 2.75, "Al–Sn": 2.9, "Y–Ag": 2.93}, "neighbours": {"Y": "1 Ag at 2.93 Å, 4 Sn at 3.13 Å and 6 Al (4 at 3.36 and 2 at 3.48 Å)", "Ag": "6 Al at 2.75 Å and 3 Y at 2.93 Å", "Al": "2 Ag at 2.75 Å, 2 Al at 2.88 Å, 2 Sn at 2.90 Å and 6 Y (4 at 3.36 and 2 at 3.48 Å)", "Sn": "3 Al at 2.90 Å and 6 Y at 3.13 Å"}, "shortest_distances_of_other_pairs_Å": {"Y–Y": 3.86}, "lowest_mixture_of_other_formulas": [{"formula": "Y3Ag2Al7", "space_group": "R-3m", "share_of_atoms": 0.571, "formation_energy_eV_per_atom": -0.5, "structure_is_by_analogy": true}, {"formula": "YSn", "space_group": "Cmcm", "share_of_atoms": 0.286, "formation_energy_eV_per_atom": -0.853, "structure_is_by_analogy": true}, {"formula": "YSn2", "space_group": "Cmcm", "share_of_atoms": 0.095, "formation_energy_eV_per_atom": -0.639, "structure_is_from": "the Materials Project"}, {"formula": "YAgSn", "space_group": "P6_3mc", "share_of_atoms": 0.048, "formation_energy_eV_per_atom": -0.666, "structure_is_from": "the Materials Project"}], "energy_above_that_mixture_meV_per_atom": 36}, "notes_on_the_results": {"notes": ["No lower state came from starting with parallel or opposed spins."]}, "run_times": {"relaxation_and_ground_state": ["The learned potential PET-MAD, first guess at the structure, which DFT may not use (9 atoms): 10 s on 4 vCPUs (AMD EPYC).", "r²SCAN single point, 9 runs: from 9 s (9 atoms, 288 k-points, light settings) to 40 s (9 atoms, 200 k-points, spin-polarised, light settings) on 4 vCPUs, summing to 3.2 min.", "r²SCAN single point, 3 runs (18 atoms, spin-polarised, light settings): from 17 s (100 k-points) to 23 s (144 k-points) on 16 vCPUs (AMD EPYC), summing to 63 s.", "r²SCAN relaxation (9 atoms, 225 k-points, 5 steps): 28 s on 4 vCPUs (Intel Xeon).", "r²SCAN relaxation (9 atoms, 539 k-points, 4 steps): 9 s on 16 vCPUs (AMD EPYC).", "r²SCAN single point with band energies (9 atoms, 324 k-points, bands at 116 k-points): 10 s on 16 vCPUs (AMD EPYC).", "r²SCAN single point with density of states (9 atoms, 112 k-points, 896-point k-mesh for the density of states): 32 s on 4 vCPUs (Intel Xeon).", "r²SCAN+SOC single point with density of states (9 atoms, 112 k-points, 896-point k-mesh for the density of states): 16 s on 16 vCPUs (Intel Xeon).", "Together these used 44 vCPU-minutes."]}}